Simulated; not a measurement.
{"formula": "K2Mg(CO3)2·4H2O", "space_group": "P2_1/c", "property": "Bader charges", "method": {"name": "r²SCAN+rVV10, with Bader's analysis of the density", "program": "our DFT code", "known_error": "In our tests on over 100 crystals, our DFT code's and VASP's mean charges of an element differed by 0.01 e in the median, and by about 0.3 e at most, in perchlorates, where our DFT code's match a calculation with all the electrons."}, "notes": ["Sites are numbered by element in the order of the structure's list, and are given only where an element's atoms differ by 0.05 e or more.", "A Bader charge is not an oxidation state: in a salt it's usually smaller, and in an alloy it also counts how the atoms share the space.", "Our own script averages the atoms' charges, and gives any maximum of the density on a bond between two like atoms of a non-metal or metalloid to those atoms.", "The remaining notes are on the crystal's structure and ground state.", "The gap in r²SCAN+rVV10 is typically 20 to 30% too narrow, by our tests."], "values": {"mean_charges_e": {"K": 0.89, "Mg": 1.77, "H": 0.64, "C": 2.35, "O": -1.33}, "charges_of_unlike_sites_e": {"O1": -1.35, "O2": -1.37, "O3": -1.33, "O4": -1.31, "O5": -1.3}, "mean_basin_volumes_Å3": {"K": 19.2, "Mg": 4.6, "H": 1.6, "C": 3.4, "O": 16.6}}, "structure": {"cell": {"a": 6.707, "b": 6.178, "c": 12.005, "beta": 113.11}, "sites": [["K", "4e", 0.2284, 0.1359, 0.318], ["Mg", "2a", 0, 0, 0], ["H", "4e", 0.1958, 0.6528, 0.3601], ["H", "4e", 0.2112, 0.7015, 0.9757], ["H", "4e", 0.3125, 0.1836, 0.5772], ["H", "4e", 0.4313, 0.0942, 0.1126], ["C", "4e", 0.2581, 0.6416, 0.174], ["O", "4e", 0.109, 0.7168, 0.4032], ["O", "4e", 0.1227, 0.7005, 0.6472], ["O", "4e", 0.2975, 0.1605, 0.0545], ["O", "4e", 0.3137, 0.5456, 0.2768], ["O", "4e", 0.3384, 0.5772, 0.0977]], "relaxed_in": "r²SCAN+rVV10", "starting_structure": "a calculated one from the Materials Project"}, "ground_state": {"method": "r²SCAN+rVV10", "program": "our DFT code", "energy_above_hull_meV_per_atom": 0, "magnetic_order": "none"}, "run_times": {"this_property": ["Our DFT code, r²SCAN+rVV10 single point with Bader charges (46 atoms, 90 k-points): 21 s on 16 vCPUs (AMD EPYC)."]}}